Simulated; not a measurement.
{"fragment": "HCO", "formula": "CHO", "covered_by": "PF3*, 3 in the cell, or 2.9 a nm²", "face": "Ir(111)", "about": "Part of a network of reactions for the thermal atomic layer deposition of Ir on itself. The slab was cut from the crystal at rev-vdW-DF2's lattice (a = 3.859 Å), and is 11.1 Å thick, with its lowest 67% of atoms held. In rev-vdW-DF2's tests of this slab with Cl, CO and an adatom, a finer k-mesh than the energies' moved an energy of adsorption by up to 0.02 eV (1.0%), a wider cell (where the site was the same) by 0.05 eV (2.3%), and more held layers by 0.06 eV (2.9%), where the percentages are of those energies' mean size.", "method": "Plane-wave PAW DFT in our DFT code. rev-vdW-DF2 made the structures and vibrations, from starts that learned potentials proposed, and r²SCAN+rVV10, optB88-vdW and RPBE are single points on those structures. optB88-vdW is close kin to rev-vdW-DF2, so their agreement shows little. RPBE has no dispersion, so it binds large fragments too weakly, to the slab and to each other. A star marks what is adsorbed. Energies are electronic, with no zero-point energy unless they say so. PET-MAD ran with D3 dispersion. The slab is Ir96, with its lowest 64 atoms held, in a cell of 1.03 nm² by 27.5 Å, with a dipole correction. Its k-mesh is 2×2 shifted for structures and 3×3 shifted for energies, which are extrapolated from a Gaussian smearing of 0.2 eV. Each energy had a search for lower electronic states. rev-vdW-DF2's also tested for a magnet, and the other methods have spin only where it found one. In a bond or a structure the slab's atoms are marked (s) and the layer's (l), and z is from the slab's highest atom under the layer alone. Atoms count as bonded within 1.22 times the sum of their covalent radii plus 0.1 Å, and hollows of different stacking aren't told apart. Wavenumbers are with the slab held still, so by the reduced mass the stretch of a bond to one of its atoms is too low, by up to about half where that atom is much the lighter. The layer is held still too, so the stretch of a heavy atom's bond to one of its light atoms can be several times too low. The layer's copies are spectators, and whatever the equation names is added to them. Every structure has that same count, which stay whole on the slab but are arranged anew, and its energy is taken against the layer alone, as its own search arranged it, which needn't be the lowest way. What is added can squeeze the spectators into the rest of a small cell, which can cost more than on a wide face at this coverage. Only a metal atom that is added, bare or in a complex, may bond to spectators, and not if one of its ligands is their like. Any other bond to one counts as another species, and so as another step. Whether such a layer would form, or last at a process's temperature, isn't tested here.", "the_layer_alone_in_rev-vdW-DF2": {"copies_by_their_bonds": {"P to 1 Ir": 3}}, "known_errors": ["Against 9 binding energies of H, O and small molecules on Ru, Rh and Ir, derived from measurements, the mean absolute error was 0.33 eV (29% of the mean size) in rev-vdW-DF2, 0.49 (43%) in r²SCAN+rVV10, 0.33 (29%) in optB88-vdW and 0.29 (25%) in RPBE. In rev-vdW-DF2, all of them were too strong. RPBE's error is mostly that of NH₃ and two alkanes, which it binds too weakly or not at all. In rev-vdW-DF2, 7 differences between them of over 0.2 eV (0.61 on average) were 25% off, and 100% had the right sign. So rev-vdW-DF2 missed our pass mark (0.2 eV and 25%, with differences under 50% off and 85% right in sign). Trends between faces are barely tested. No measured case had a halogen, a precursor or a large ligand, or was on Mo or a compound.", "That check is of clean faces. Among spectators only two values were checked, water's binding among O on Ru and CO's barrier to burning among O on Rh (with 0.44 of a layer, against the measured 0.5), and the mean absolute error was 0.18 eV (20% of the mean size) in rev-vdW-DF2, 0.33 (37%) in r²SCAN+rVV10, 0.18 (21%) in optB88-vdW and 0.27 (30%) in RPBE. These are too few for a pass.", "A lower arrangement may exist. A fragment that is no step's reactant has seldom had such a start.", "Of 161 random states and tops on covered faces, a search twice as long from another seed found one lower by over 0.1 eV for 29 (18%), by 1.12 eV at most, and only a higher one for 25. It found one for 1 of the 2 that had none.", "In 14 random cases with no spin in the narrower cells, VASP's r²SCAN+rVV10 gave the saddles' heights over their two ends within 0.008 eV of this program's on average (1.0% of their mean size), and 0.04 eV at worst."], "search": "The learned potential PET-MAD relaxed 72 starts, and then 32 changes to the lowest. Some were set aside, as it broke up (5 starts). Another learned potential relaxed the lowest again. DFT relaxed 5 of the proposed structures.", "reaction": "CH4(g) + H2O(g) → HCO* + 2.5 H2(g)", "its_energy_eV": {"covered": {"rev-vdW-DF2": 1.15, "r²SCAN+rVV10": 1.22, "optB88-vdW": 1.08, "RPBE": 1.86, "range": "0.78 eV, 59% of their mean size (0.14 eV without RPBE)", "signs": "agree"}, "clean": {"rev-vdW-DF2": 1.14, "r²SCAN+rVV10": 1.19, "optB88-vdW": 1.09, "RPBE": 1.79}}, "rise_from_the_clean_face_eV": {"rev-vdW-DF2": 0.02, "r²SCAN+rVV10": 0.03, "optB88-vdW": -0.02, "RPBE": 0.08, "range": "0.10 eV, of values near zero (0.05 eV without RPBE)", "signs": "too near zero to tell"}, "in_rev-vdW-DF2": {"bonded": "C to 1 Ir; O to 1 Ir", "bonded_on_the_clean_face": "C to 1 Ir; O to 1 Ir", "bonds_to_the_slab_Å": {"C1–Ir(s)": [1.95], "O3–Ir(s)": [2.18]}, "own_bonds_Å": {"C1–H2": 1.11, "C1–O3": 1.26}, "bader_charge_e": -0.25, "bader_charges_e": {"C1": 0.68, "H2": 0.1, "O3": -1.02}, "work_function_eV": {"the_layer_alone": 5.55, "with_it": 5.37}, "wavenumbers_cm-1": "120 225 261 388 625 807 1209 1375 2903", "to_the_nearest_spectators_Å": ["O3–P(l) 3.46", "C1–F(l) 3.57", "C1–F(l) 3.57"], "structure_Å": "C1 0.00 0.00 1.74; H2 -0.32 0.51 2.67; O3 0.62 -1.09 1.89; Ir(s) -0.38 0.68 -0.05; Ir(s) 0.98 -1.67 -0.18; P(l) 2.35 -4.08 2.15; F(l) 2.69 2.04 2.89; F(l) -3.14 -1.26 2.90"}, "run_times": ["a search for a fragment's layers with the learned potential PET-MAD (128 atoms): 2,328 s on 16 vCPUs (AMD EPYC).", "anneals by molecular dynamics, and relaxations with a learned potential, and not DFT (108 atoms): 124 s on one shared H100.", "relaxations with a learned potential, and not DFT, 2 runs (108 to 111 atoms): 1 to 2 s each on one shared H100.", "rev-vdW-DF2 relaxation of a slab in our DFT code, 10 runs (108 to 111 atoms): 72 to 233 s each on 16 vCPUs (AMD EPYC, Intel Xeon).", "rev-vdW-DF2 single point on a slab in our DFT code, with a search for lower electronic states, 3 runs (108 to 111 atoms): 36 to 556 s each on 16 vCPUs (AMD EPYC).", "a search for a fragment's poses with the learned potential PET-MAD (99 atoms): 181 s on 16 vCPUs (AMD EPYC).", "a search for a fragment's poses among spectators with the learned potential PET-MAD (111 atoms): 703 s on 16 vCPUs (Intel Xeon).", "r²SCAN+rVV10 single point on a slab in our DFT code, with a search for lower electronic states, 2 runs (108 to 111 atoms): 253 to 784 s each on 16 vCPUs (AMD EPYC, Intel Xeon).", "optB88-vdW single point on a slab in our DFT code, with a search for lower electronic states, 2 runs (108 to 111 atoms): 64 to 259 s each on 16 vCPUs (AMD EPYC, Intel Xeon).", "RPBE single point on a slab in our DFT code, with a search for lower electronic states, 2 runs (108 to 111 atoms): 71 to 185 s each on 16 vCPUs (AMD EPYC, Intel Xeon).", "rev-vdW-DF2 force constants of an adsorbate by finite differences in our DFT code (111 atoms): 568 s on 16 vCPUs (Intel Xeon)."]}